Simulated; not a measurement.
{"molecule": "TaEt", "what": "The cross section and rate for the ionisation of ethyltantalum by electrons, with its polarisability, in the gas", "formula": "C2H5Ta", "ligands": {"Et": "ethyl"}, "about": "Each species is calculated as one molecule in vacuum, in its lowest form found. Molecules are chosen to fill series, and some have never been made.", "series": ["The ions of MEt, in the gas", "The ions of TaX, in the gas", "The ions of TaEtClₙ, in the gas"], "method": {"structure": "The lowest form found of the neutral, a triplet, from starts that the learned potential OrbMol-v2 proposed. It was relaxed in ωB97X-D3(BJ), in PySCF.", "cross_section": "The binary-encounter-Bethe (BEB) model of Kim and Rudd (Phys. Rev. A 50, 3954), a formula with no fitted constant, on the binding and kinetic energies of Hartree–Fock orbitals from PySCF 2.15.1. Those are in def2-TZVP. The level with the largest share (84%) of the orbital that ωB97X-D3(BJ)'s ion lacks is moved to ωB97M-V's vertical ionisation energy, as is any that lies above that, and the others keep Hartree–Fock's energies, which are often too deep. The rates depend strongly on those levels, so they're rougher than the peak. It's the total over all the ions that a collision gives, but leaves out excitation followed by autoionisation. Orbitals of like energies are listed together. Atoms beyond Ne have that basis uncontracted, and SBKJC core potentials, after Huo and Kim (Chem. Phys. Lett. 319, 576). Ionisation from those cores is left out.", "on_G₀W₀'s_levels": "The same sum, on ωB97X-D3(BJ)'s orbitals in that basis, with their binding energies from PySCF's G₀W₀ (density-fitted, by analytic continuation), and with no level moved. Each estimates a band of the photoelectron spectrum, without spin–orbit coupling, though beyond about 20 eV a real band often breaks up into satellites. Levels that DFT puts deeper than 40 eV only keep DFT's energies, and are marked so. A level's make-up is Löwdin's, in the free atoms' orbitals. Each spin has levels of its own, which only roughly stand for the ion's multiplets.", "dipole_and_polarisability": "ωB97M-V without its VV10 term, in PySCF, with all electrons in x2c-TZVPPall and diffuse functions. The polarisability is the electronic part alone, from the dipole in small static fields."}, "checks_against_measurements": ["On 1 measured peak cross section of a transition metal's compound, BEB on Hartree–Fock's levels is off by 0.30 Å² (2.0%), but that is too few to judge. BEB on G₀W₀'s levels is off by 9.7%.", "The rates, and the cross sections away from the peak, aren't checked.", "On 23 measured first photoelectron bands of transition metals' compounds (mostly closed shells), G₀W₀ is off by a mean of 0.25 eV (2.6%) and at most 0.7 eV, which passes the limit of 5% that was set beforehand. Their deeper levels aren't checked.", "On 16 measured polarisabilities (of hydrides, halides, three metallocenes and OsO4), ωB97M-V is off by a mean of 0.31 Å³ (3.6%), which passes the limit of 6% that was set beforehand, as do its trends. It had no case like this one, so this counts as unchecked."], "vertical_ionisation_energy_eV": {"ωB97M-V": 6.9, "PBE0-D3(BJ)": 6.57, "r²SCAN-D4": 6.47, "B2GP-PLYP-D3(BJ)": 6.76, "CCSD(T)": 6.88}, "Hartree–Fock_orbitals_[binding_eV,kinetic_eV,electrons]": [[5.8, 10.2, 1, "moved to the ionisation energy"], [8.1, 19.2, 1], [8.9, 39.7, 2], [10.8, 33.9, 2], [13.5, 27.4, 2], [14.1, 31.6, 2], [15.7, 25.4, 2], [16.4, 23.8, 2], [22.6, 33.8, 2], [27.5, 34.7, 2], [46.6, 47.5, 2], [47.9, 46.4, 1], [50.3, 45.9, 3], [86.4, 36.2, 1], [88.6, 35.5, 1], [305.0, 435.9, 4]], "BEB_cross_section_Å²": {"8 eV": 0.332, "10 eV": 1.33, "12 eV": 2.48, "15 eV": 4.11, "20 eV": 6.7, "30 eV": 9.77, "50 eV": 11.7, "70 eV": 11.8, "100 eV": 11.1, "200 eV": 8.45, "500 eV": 4.84, "1000 eV": 2.9}, "its_peak": {"eV": 62, "Å²": 11.8}, "BEB_rate_coefficient_for_Maxwellian_electrons_m³_per_s": {"kT = 2 eV": {"value": 1.4e-15, "with_the_methods'_highest_and_lowest_ionisation_energies": [1.4e-15, 1.8e-15]}, "kT = 3 eV": {"value": 7e-15, "with_the_methods'_highest_and_lowest_ionisation_energies": [7e-15, 8e-15]}, "kT = 5 eV": {"value": 3e-14, "with_the_methods'_highest_and_lowest_ionisation_energies": [3e-14, 3.2e-14]}, "kT = 10 eV": {"value": 1.1e-13, "with_the_methods'_highest_and_lowest_ionisation_energies": [1.1e-13, 1.2e-13]}}, "on_G₀W₀'s_levels": {"G₀W₀_levels_[binding_eV,kinetic_eV,electrons,make-up]": [[6.4, 15.4, 1, "77% Ta 6s"], [7.0, 38.1, 2, "95% Ta 5d"], [7.5, 18.8, 1, "70% Ta 6s, 27% Ta 5d"], [9.9, 33.8, 2, "58% C 2p"], [12.7, 28.1, 2, "51% C 2p, 46% H 1s"], [13.1, 32.1, 2, "76% C 2p"], [14.6, 25.9, 2, "65% C 2p, 28% H 1s"], [15.3, 24.3, 2, "64% C 2p, 30% H 1s"], [20.0, 34.6, 2, "38% C 2s, 36% H 1s"], [23.9, 35.5, 2, "60% C 2s, 30% H 1s"], [43.5, 46.9, 3, "99% Ta 5p", "DFT's"], [44.9, 46.3, 3, "99% Ta 5p", "DFT's"], [78.7, 36.5, 2, "99% Ta 5s", "DFT's"], [279.2, 435.5, 4, "99% C 1s", "DFT's"]], "BEB_cross_section_Å²": {"8 eV": 0.821, "10 eV": 2.27, "12 eV": 3.72, "15 eV": 5.72, "20 eV": 8.69, "30 eV": 12.1, "50 eV": 14.0, "70 eV": 13.9, "100 eV": 13.0, "200 eV": 9.76, "500 eV": 5.53, "1000 eV": 3.3}, "its_peak": {"eV": 58, "Å²": 14.1}, "BEB_rate_coefficient_for_Maxwellian_electrons_m³_per_s": {"kT = 2 eV": 2.4e-15, "kT = 3 eV": 1.1e-14, "kT = 5 eV": 4.1e-14, "kT = 10 eV": 1.4e-13}, "agreement": "Its first level, at 6.41 eV, is 4% below ωB97M-V's vertical ionisation energy without its spin–orbit shift. Its peak is 19% above that on Hartree–Fock's levels, and its rate at kT = 3 eV is 52% above theirs."}, "in_ωB97M-V": {"dipole_moment_D": 0.13, "mean_polarisability_Å³": 15.9}, "atoms_in_ωB97X-D3(BJ)_Å": "Ta 0.000 0.000 0.000; C -2.633 1.599 0.003; C -2.085 0.168 0.033; H -2.288 2.177 0.865; H -2.311 2.131 -0.896; H -3.727 1.612 0.017; H -2.431 -0.422 -0.833; H -2.405 -0.375 0.939", "run_times": ["ωB97X-D3(BJ) relaxations of a neutral species, with its vibrations, and its single points in four functionals and with spin–orbit coupling, and its ions at that structure, its Hartree–Fock orbitals and its dipole in small fields, in PySCF (8 atoms): 2,251 s on 4 vCPUs (AMD EPYC).", "ωB97X-D3(BJ) single points of a neutral and its cation, with the neutral's Hartree–Fock orbitals and G0W0 levels, in PySCF (8 atoms): 30 s on 4 vCPUs (Intel Xeon)."]}